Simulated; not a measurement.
{"formula": "CaAgBiS3", "space_group": "P2_1/m", "property": "large polarons", "method": {"name": "r²SCAN, by Fröhlich's model and Feynman's solution of it, from the band masses, the Born charges and the vibrations at Γ", "program": "dft", "known_error": "In our tests on six simple semiconductors and halides, the electrons' coupling lay within 20% of the value that follows from measurements in five (listed by Devreese, arXiv:cond-mat/0004497) and was half of it in CuCl (whose measured phonon we took from memory), and holes, edges of d or f bands and compounds of Pb, Bi or Po weren't tested."}, "notes": ["Spin–orbit coupling is left out. Where an edge is made of the levels of Bi, other than s levels, it can change that carrier's mass severalfold, and the other values change with the mass.", "Masses are in electron masses, at the polar phonons' energy from each band edge, and α is the Fröhlich coupling. The model leaves out short-range forces, which can trap a carrier whatever its α.", "Here k is in the reciprocal vectors of the cell that is given.", "The remaining notes are on the crystal's structure and ground state.", "r²SCAN puts Cu's and Ag's filled d levels too high, so such a compound's gap is typically 0.6 to 1.1 eV too narrow, and can close.", "With spin–orbit coupling a gap in r²SCAN is usually too narrow, so it needn't be nearer the real one than the gap without."], "structure": {"cell": {"a": 8.244, "b": 3.981, "c": 8.778, "beta": 102.09}, "sites": [["Ag", "2e", 0.0972, 0.25, 0.0843], ["Ca", "2e", 0.186, 0.25, 0.7346], ["Bi", "2e", 0.6709, 0.25, 0.6654], ["S", "2e", 0.0979, 0.25, 0.3795], ["S", "2e", 0.5812, 0.25, 0.3478], ["S", "2e", 0.754, 0.25, 0.0151]], "relaxed_in": "r²SCAN", "starting_structure": "a calculated one from the Alexandria database"}, "values": {"electron_frohlich_coupling": 1.75, "electron_polaron_binding_meV": 51, "electron_polaron_mass_m_e": 0.62, "hole_frohlich_coupling": 3.6, "hole_polaron_binding_meV": 109, "hole_polaron_mass_m_e": null, "mean_longitudinal_polar_phonon_meV": 29}, "ground_state": {"method": "r²SCAN", "program": "dft", "energy_above_hull_meV_per_atom": 97, "magnetic_order": "none"}, "notes_on_the_results": {"notes": ["ε∞ is 7.88 and ε₀ is 52.2, and 1/ε∞ − 1/ε₀, as a mean over directions, is 0.106. The longitudinal polar modes that screen most lie between 17 and 34 meV.", "Electrons, at the zone-boundary point k = (0.5, 0, −0.5): the conductivity mass is 0.38, and α uses ⟨√m⟩² = 0.56. Summed over the polar modes, α is 1.75, and with a mean phonon of 29 meV the length √(ħ/2mω) is 15.4 Å. The polaron is bound by 51.2 meV, and its mass is 0.62. With the band's anisotropy, the coupling adds to the polaron's mass, to first order, as α = 2.51 would in a round band. By direction and band, the masses run from about 0.17 to 5.8 or more, so one mass stands for them only roughly.", "Holes, at the zone-boundary point k = (0, 0, 0.5): the conductivity mass is 1.3, and α uses ⟨√m⟩² = 2.4. Summed over the polar modes, α is 3.60, and with a mean phonon of 29 meV the length √(ħ/2mω) is 7.4 Å. The polaron is bound by 109 meV, and its mass is 5.3. With the band's anisotropy, the coupling adds to the polaron's mass, to first order, as α = 5.99 would in a round band. By direction and band, the masses run from about 0.51 to 32 or more, so one mass stands for them only roughly. The polaron's mass counts as no value, since at so strong a coupling it rises steeply with any error in α, and the carrier may trap itself. The conductivity mass and the polaron's mass are unsure, since they depend on how the band is interpolated and averaged between the calculated directions. At the zone-boundary point k = (0.5, 0, −0.5) the valence bands are within 0.05 eV of this edge, which a parabola with that conductivity mass wouldn't be, so the holes' values are rough.", "Each band within 0.12 eV of an edge is calculated out to 0.4 Å⁻¹ from it, and interpolated smoothly between the calculated directions. The conductivity mass is from the carriers' mean squared speed in those bands, by Boltzmann's weights. Their kT is set to two fifths of the phonons' energy, so that a parabolic band's current would be carried at that energy.", "For the coupling and the range of masses, a band is taken as a parabola in each direction, which understates α and the polaron's mass where it flattens further out. Where it doesn't reach the phonons' energy, the parabola is fitted where it comes nearest to that, and is rough. In the coupling, a split-off band counts by its Boltzmann factor at 300 K, or is left out if it's over 0.04 eV away and flat in some direction. A polaron's mass is the conductivity mass times the factor that Feynman's whole solution gives for the ellipsoid that best fits its band."]}, "run_times": {"this_property": ["r²SCAN DFPT Γ-point phonons, permittivity and Born charges with their ground state (12 atoms, 60 k-points, further k-points of its own for the field's response): 49 s on 16 vCPUs (Intel Xeon).", "r²SCAN DFPT Γ-point phonons with their ground state (12 atoms, 210 k-points): 1.8 min on 16 vCPUs (Intel Xeon).", "r²SCAN single point with band energies, 2 runs (12 atoms, 36 k-points, bands at 105 k-points): 13 to 16 s each on 16 vCPUs (Intel Xeon).", "r²SCAN single point with band energies (12 atoms, 36 k-points, bands at 169 k-points): 31 s on 4 vCPUs (Intel Xeon).", "Together these used 52 vCPU-minutes."]}}